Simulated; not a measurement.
{"formula": "Ag2In2TeSe3", "space_group": "C2", "property": "large polarons", "method": {"name": "r²SCAN+rVV10, by Fröhlich's model and Feynman's solution of it, from the band masses, the Born charges and the vibrations at Γ, with the response to a field in r²SCAN", "program": "dft", "known_error": "In our tests on six simple semiconductors and halides, the electrons' coupling lay within 20% of the value that follows from measurements in five (listed by Devreese, arXiv:cond-mat/0004497) and was half of it in CuCl (whose measured phonon we took from memory), and holes, edges of d or f bands and compounds of Pb, Bi or Po weren't tested."}, "notes": ["Spin–orbit coupling is left out. Where an edge is made of the levels of In or Te or Se, other than s levels, it can change that carrier's mass severalfold, and the other values change with the mass.", "Masses are in electron masses, at the polar phonons' energy from each band edge, and α is the Fröhlich coupling. The model leaves out short-range forces, which can trap a carrier whatever its α.", "The remaining notes are on the crystal's structure and ground state.", "r²SCAN+rVV10 puts Cu's and Ag's filled d levels too high, so such a compound's gap is typically 0.6 to 1.1 eV too narrow, and can close."], "caution": "Some of these results are doubtful; see the notes after them.", "structure": {"cell": {"a": 13.485, "b": 6.165, "c": 6.248, "beta": 116.81}, "sites": [["Ag", "4c", 0.1331, 0, 0.8679], ["In", "4c", 0.1272, 0.5196, 0.3848], ["Te", "2a", 0, 0.2526, 0], ["Se", "2b", 0, 0.7603, 0.5], ["Se", "4c", 0.2507, 0.2659, 0.7412]], "relaxed_in": "r²SCAN+rVV10", "starting_structure": "a calculated one from the Open Quantum Materials Database"}, "values": {"electron_frohlich_coupling": 0.171, "electron_polaron_binding_meV": 3.9, "electron_polaron_mass_m_e": 0.065, "hole_frohlich_coupling": 0.38, "hole_polaron_binding_meV": 8.6, "hole_polaron_mass_m_e": 0.3, "mean_longitudinal_polar_phonon_meV": 22}, "ground_state": {"method": "r²SCAN+rVV10", "program": "dft", "energy_above_hull_meV_per_atom": 8, "magnetic_order": "none"}, "notes_on_the_results": {"notes": ["ε∞ is 8.81 and ε₀ is 11.7, and 1/ε∞ − 1/ε₀, as a mean over directions, is 0.0278. The longitudinal polar modes that screen most lie between 17 and 27 meV.", "Electrons, at Γ: the conductivity mass is 0.063, and α uses ⟨√m⟩² = 0.061. Summed over the polar modes, α is 0.17, and with a mean phonon of 22 meV the length √(ħ/2mω) is 52.9 Å. The polaron is bound by 3.9 meV, and its mass is 0.065.", "Holes, at Γ: the conductivity mass is 0.28, and α uses ⟨√m⟩² = 0.30. Summed over the polar modes, α is 0.38, and with a mean phonon of 23 meV the length √(ħ/2mω) is 23.7 Å. The polaron is bound by 8.6 meV, and its mass is 0.30. With the band's anisotropy, the coupling adds to the polaron's mass, to first order, as α = 0.58 would in a round band. By direction and band, the masses run from about 0.054 to 0.73 or more, so one mass stands for them only roughly.", "Each band within 0.12 eV of an edge is calculated out to 0.4 Å⁻¹ from it, and interpolated smoothly between the calculated directions. The conductivity mass is from the carriers' mean squared speed in those bands, by Boltzmann's weights. Their kT is set to two fifths of the phonons' energy, so that a parabolic band's current would be carried at that energy.", "For the coupling and the range of masses, a band is taken as a parabola in each direction, which understates α and the polaron's mass where it flattens further out. Where it doesn't reach the phonons' energy, the parabola is fitted where it comes nearest to that, and is rough. In the coupling, a split-off band counts by its Boltzmann factor at 300 K, or is left out if it's over 0.04 eV away and flat in some direction. A polaron's mass is the conductivity mass times the factor that Feynman's whole solution gives for the ellipsoid that best fits its band.", "The lowest vibration at Γ, at 20 cm⁻¹, is too near zero to tell whether the crystal would distort.", "With so narrow a calculated gap, ε∞ and a light band's mass can be far off, and the polarons' values with them."]}, "run_times": {"this_property": ["r²SCAN+rVV10 finite-difference Γ-point phonons with their ground state (8 atoms, 180 k-points): 3.6 min on 16 vCPUs (AMD EPYC).", "r²SCAN DFPT permittivity and Born charges with their ground state (8 atoms, 180 k-points, further k-points of its own for the field's response): 4.2 min on 16 vCPUs (AMD EPYC).", "r²SCAN+rVV10 single point with band energies (8 atoms, 96 k-points, bands at 105 k-points): 18 s on 16 vCPUs (AMD EPYC).", "Together these used 2.2 vCPU-hours."]}}